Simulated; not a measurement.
{"series": "on several surfaces: GaMe₃ binds at X–H and loses Me as CH₄", "what_changes": "the surface", "about": "These values are gathered from the members' own records, and the series may have further members that aren't given here. A pair of members is compared in the methods that have both. The methods disagree on it if two put it in opposite orders, each by more than any stated margin, and it's otherwise too close to tell if one is within that margin. Signs are counted likewise. A percentage is null where the mean size is within the margin. Agreement between methods doesn't show that they're right.", "quantities": [{"quantity": "the barrier from the lowest earlier minimum on the surface to the saddle, in eV", "methods_and_checks": [{"for": ["AlN(10-10), with one NH₂ on each top Al and one H on each top N", "amorphous InGaZnO₄ with 6.9 OH per nm²", "hydroxylated monoclinic HfO₂(-111), with 2.3 terminal OH and 2.3 bridging OH per nm²", "hydroxylated monoclinic HfO₂(001), with 7.6 bridging OH per nm²", "hydroxylated α-Al₂O₃(0001), with 5.1 terminal OH and 5.1 bridging OH per nm²"], "about": "Plane-wave PAW DFT on slabs in VASP 6.6.1, with no zero-point terms. A learned potential proposed the structures, r²SCAN+rVV10 converged them, and any other method is a single point on those. This sort of step missed our check against measurements. Against 4 measured apparent activation energies, of silanes with silica's OH and of water with Al–CH₃, with zero-point terms added, r²SCAN+rVV10 was off by 0.27 eV on average (31% of their mean size), and too low in 2. On the same structures the error was 0.26 eV (30%) in HSE06-D3(BJ), 0.28 eV (33%) in rev-vdW-DF2, 0.48 eV (56%) in RPBE. Of 5 differences over 0.3 eV between those cases, r²SCAN+rVV10 had the right sign in 3, and was off by 0.45 eV (55%) on average. One reference was measured in supercritical CO₂, and one is our slope through two measured rates. No barrier of a metal precursor, or on a nitride, was checked. As a rough test of energies, one molecule's ligand exchanges in r²SCAN+rVV10 released this share of a whole cycle's measured heat, which includes the film's condensation: 72% for Al₂O₃. These checks, and any counts of repeated searches, are from calculations in our DFT code, another code. On our DFT code's structures for 81 cases, VASP's barriers and energies differed from that code's by a mean 0.016 eV in r²SCAN+rVV10 (1.4% of their mean size), by 0.009 eV or less in HSE06-D3(BJ) and RPBE (under 1%), and by 0.031 eV in rev-vdW-DF2 (3%). In the 38 quickest of 64 cases that were repeated whole, r²SCAN+rVV10's values differed by a median 0.013 eV (1%). But three of those searches ended with another path or site, and had values up to fourfold, or 1.5 eV, apart. RPBE has no dispersion term, so can put a state that dispersion binds, as it does a large adsorbed molecule, far too high. The methods' agreement is therefore also counted without it."}, {"for": ["Si(100)-(2×1), with one NH₂ and one H on each dimer, and every NH₂ on the same side of the row", "amorphous SiO₂ with 4.1 OH per nm²", "α-cristobalite SiO₂(101) with 4.9 NH₂ per nm²"], "about": "Plane-wave PAW DFT on slabs in VASP 6.6.1, with no zero-point terms. A learned potential proposed the structures, r²SCAN+rVV10 converged them, and any other method is a single point on those. This sort of step missed our check against measurements. Against 4 measured apparent activation energies, of silanes with silica's OH and of water with Al–CH₃, with zero-point terms added, r²SCAN+rVV10 was off by 0.27 eV on average (31% of their mean size), and too low in 2. On the same structures the error was 0.26 eV (30%) in HSE06-D3(BJ), 0.28 eV (33%) in rev-vdW-DF2, 0.48 eV (56%) in RPBE. Of 5 differences over 0.3 eV between those cases, r²SCAN+rVV10 had the right sign in 3, and was off by 0.45 eV (55%) on average. One reference was measured in supercritical CO₂, and one is our slope through two measured rates. No barrier of a metal precursor, or on a nitride, was checked. As a rough test of energies, one molecule's ligand exchanges in r²SCAN+rVV10 released this share of a whole cycle's measured heat, which includes the film's condensation: 72% for Al₂O₃. These checks, and any counts of repeated searches, are from calculations in our DFT code, another code. On our DFT code's structures for 81 cases, VASP's barriers and energies differed from that code's by a mean 0.016 eV in r²SCAN+rVV10 (1.4% of their mean size), by 0.009 eV or less in HSE06-D3(BJ) and RPBE (under 1%), and by 0.031 eV in rev-vdW-DF2 (3%). In the 38 quickest of 64 cases that were repeated whole, r²SCAN+rVV10's values differed by a median 0.013 eV (1%). But three of those searches ended with another path or site, and had values up to fourfold, or 1.5 eV, apart. RPBE has no dispersion term, so can put a state that dispersion binds, as it does a large adsorbed molecule, far too high. The methods' agreement is therefore also counted without it. A value “on a cluster” is a hybrid's on the slab, corrected to the named method on a cluster that is cut from it, and so isn't independent of that hybrid's."}, {"for": ["Si(111), with one H on each top Si atom"], "about": "Plane-wave PAW DFT on slabs in VASP 6.6.1, with no zero-point terms. A learned potential proposed the structures, r²SCAN+rVV10 converged them, and any other method is a single point on those. This sort of step hasn't been checked against measurements. Where 17 of our saddles' energies from the gas were set against experiments, mostly for small molecules on silicon and metals, r²SCAN+rVV10 was off by 0.38 eV on average (70% of their mean size), and too low in 16. On the same structures the error was 0.30 eV (55%) in rev-vdW-DF2, 0.28 eV (51%) in RPBE. These checks, and any counts of repeated searches, are from calculations in our DFT code, another code. On our DFT code's structures for 81 cases, VASP's barriers and energies differed from that code's by a mean 0.016 eV in r²SCAN+rVV10 (1.4% of their mean size), by 0.009 eV or less in HSE06-D3(BJ) and RPBE (under 1%), and by 0.031 eV in rev-vdW-DF2 (3%). In the 38 quickest of 64 cases that were repeated whole, r²SCAN+rVV10's values differed by a median 0.013 eV (1%). But three of those searches ended with another path or site, and had values up to fourfold, or 1.5 eV, apart. RPBE has no dispersion term, so can put a state that dispersion binds, as it does a large adsorbed molecule, far too high. The methods' agreement is therefore also counted without it. A value “on a cluster” is a hybrid's on the slab, corrected to the named method on a cluster that is cut from it, and so isn't independent of that hybrid's."}], "members": [{"member": "AlN(10-10), with one NH₂ on each top Al and one H on each top N", "note": "Its own record lists a doubt.", "r²SCAN+rVV10": 1.4, "HSE06-D3(BJ)": 1.45, "rev-vdW-DF2": 1.34, "RPBE": 1.24}, {"member": "Si(100)-(2×1), with one NH₂ and one H on each dimer, and every NH₂ on the same side of the row", "r²SCAN+rVV10": 1.28, "CCSD(T) on a cluster": 1.49, "HSE06-D3(BJ)": 1.35, "rev-vdW-DF2": 1.24, "RPBE": 1.1, "ωB97M-V on a cluster": 1.46}, {"member": "Si(111), with one H on each top Si atom", "r²SCAN+rVV10": 1.11, "CCSD(T) on a cluster": 1.4, "HSE06-D3(BJ)": 1.18, "rev-vdW-DF2": 1.09, "RPBE": 1.4, "ωB97M-V on a cluster": 1.46}, {"member": "amorphous InGaZnO₄ with 6.9 OH per nm²", "note": "It lies at whichever site of one amorphous patch its own search chose, so a difference from another member can be that of their sites.", "r²SCAN+rVV10": 0.65, "HSE06-D3(BJ)": 0.73, "rev-vdW-DF2": 0.56, "RPBE": 0.65}, {"member": "amorphous SiO₂ with 4.1 OH per nm²", "note": "It lies at whichever site of one amorphous patch its own search chose, so a difference from another member can be that of their sites.", "r²SCAN+rVV10": 0.36, "CCSD(T) on a cluster": 0.52, "HSE06-D3(BJ)": 0.37, "rev-vdW-DF2": 0.28, "RPBE": 0.54, "ωB97M-V on a cluster": 0.47}, {"member": "hydroxylated monoclinic HfO₂(-111), with 2.3 terminal OH and 2.3 bridging OH per nm²", "note": "Its own record lists a doubt.", "r²SCAN+rVV10": 0.77, "HSE06-D3(BJ)": 0.74, "rev-vdW-DF2": 0.64, "RPBE": 0.27}, {"member": "hydroxylated monoclinic HfO₂(001), with 7.6 bridging OH per nm²", "r²SCAN+rVV10": 0.61, "HSE06-D3(BJ)": 0.66, "rev-vdW-DF2": 0.53, "RPBE": 0.52}, {"member": "hydroxylated α-Al₂O₃(0001), with 5.1 terminal OH and 5.1 bridging OH per nm²", "note": "Its own record lists a doubt.", "r²SCAN+rVV10": 0.74, "HSE06-D3(BJ)": 0.8, "rev-vdW-DF2": 0.66, "RPBE": 0.83}, {"member": "α-cristobalite SiO₂(101) with 4.9 NH₂ per nm²", "r²SCAN+rVV10": 1.35, "CCSD(T) on a cluster": 1.61, "HSE06-D3(BJ)": 1.44, "rev-vdW-DF2": 1.33, "RPBE": 1.41, "ωB97M-V on a cluster": 1.59}], "agreement": {"margin": 0.03, "all methods but RPBE and CCSD(T) on a cluster and ωB97M-V on a cluster": {"on_each_member's_sign": {"agree": 9, "disagree": 0}, "on_each_pair's_order": {"agree": 32, "disagree": 0, "too_close_to_tell": 4}}, "all methods": {"on_each_member's_sign": {"agree": 9, "disagree": 0}, "on_each_pair's_order": {"agree": 26, "disagree": 6, "too_close_to_tell": 4}}, "HSE06-D3(BJ) against r²SCAN+rVV10": {"on_each_member's_sign": {"agree": 9, "disagree": 0}, "on_each_pair's_order": {"agree": 33, "disagree": 0, "too_close_to_tell": 3}, "mean_difference": 0.05, "mean_absolute_difference_as_percent_of_the_mean_size": 6.2, "mean_absolute_difference_in_changes_between_members_as_percent_of_their_mean_size": 9.4}, "rev-vdW-DF2 against r²SCAN+rVV10": {"on_each_member's_sign": {"agree": 9, "disagree": 0}, "on_each_pair's_order": {"agree": 33, "disagree": 0, "too_close_to_tell": 3}, "mean_difference": -0.0667, "mean_absolute_difference_as_percent_of_the_mean_size": 7.3, "mean_absolute_difference_in_changes_between_members_as_percent_of_their_mean_size": 9.4}, "RPBE against r²SCAN+rVV10": {"on_each_member's_sign": {"agree": 9, "disagree": 0}, "on_each_pair's_order": {"agree": 27, "disagree": 6, "too_close_to_tell": 3}, "mean_difference": -0.0344, "mean_absolute_difference_as_percent_of_the_mean_size": 18.7, "mean_absolute_difference_in_changes_between_members_as_percent_of_their_mean_size": 61.0}, "CCSD(T) on a cluster against r²SCAN+rVV10": {"on_each_member's_sign": {"agree": 4, "disagree": 0}, "on_each_pair's_order": {"agree": 6, "disagree": 0}, "mean_difference": 0.23, "mean_absolute_difference_as_percent_of_the_mean_size": 22.4, "mean_absolute_difference_in_changes_between_members_as_percent_of_their_mean_size": 14.0}, "ωB97M-V on a cluster against r²SCAN+rVV10": {"on_each_member's_sign": {"agree": 4, "disagree": 0}, "on_each_pair's_order": {"agree": 5, "disagree": 0, "too_close_to_tell": 1}, "mean_difference": 0.22, "mean_absolute_difference_as_percent_of_the_mean_size": 21.5, "mean_absolute_difference_in_changes_between_members_as_percent_of_their_mean_size": 24.8}}}, {"quantity": "the largest rise on the whole way from the reactants to the products, any desorption included, in eV", "methods_and_checks": [{"for": ["AlN(10-10), with one NH₂ on each top Al and one H on each top N", "amorphous InGaZnO₄ with 6.9 OH per nm²", "hydroxylated monoclinic HfO₂(-111), with 2.3 terminal OH and 2.3 bridging OH per nm²", "hydroxylated monoclinic HfO₂(001), with 7.6 bridging OH per nm²", "hydroxylated α-Al₂O₃(0001), with 5.1 terminal OH and 5.1 bridging OH per nm²"], "about": "Plane-wave PAW DFT on slabs in VASP 6.6.1, with no zero-point terms. A learned potential proposed the structures, r²SCAN+rVV10 converged them, and any other method is a single point on those. This sort of step missed our check against measurements. Against 4 measured apparent activation energies, of silanes with silica's OH and of water with Al–CH₃, with zero-point terms added, r²SCAN+rVV10 was off by 0.27 eV on average (31% of their mean size), and too low in 2. On the same structures the error was 0.26 eV (30%) in HSE06-D3(BJ), 0.28 eV (33%) in rev-vdW-DF2, 0.48 eV (56%) in RPBE. Of 5 differences over 0.3 eV between those cases, r²SCAN+rVV10 had the right sign in 3, and was off by 0.45 eV (55%) on average. One reference was measured in supercritical CO₂, and one is our slope through two measured rates. No barrier of a metal precursor, or on a nitride, was checked. As a rough test of energies, one molecule's ligand exchanges in r²SCAN+rVV10 released this share of a whole cycle's measured heat, which includes the film's condensation: 72% for Al₂O₃. These checks, and any counts of repeated searches, are from calculations in our DFT code, another code. On our DFT code's structures for 81 cases, VASP's barriers and energies differed from that code's by a mean 0.016 eV in r²SCAN+rVV10 (1.4% of their mean size), by 0.009 eV or less in HSE06-D3(BJ) and RPBE (under 1%), and by 0.031 eV in rev-vdW-DF2 (3%). In the 38 quickest of 64 cases that were repeated whole, r²SCAN+rVV10's values differed by a median 0.013 eV (1%). But three of those searches ended with another path or site, and had values up to fourfold, or 1.5 eV, apart. RPBE has no dispersion term, so can put a state that dispersion binds, as it does a large adsorbed molecule, far too high. The methods' agreement is therefore also counted without it."}, {"for": ["Si(100)-(2×1), with one NH₂ and one H on each dimer, and every NH₂ on the same side of the row", "amorphous SiO₂ with 4.1 OH per nm²", "α-cristobalite SiO₂(101) with 4.9 NH₂ per nm²"], "about": "Plane-wave PAW DFT on slabs in VASP 6.6.1, with no zero-point terms. A learned potential proposed the structures, r²SCAN+rVV10 converged them, and any other method is a single point on those. This sort of step missed our check against measurements. Against 4 measured apparent activation energies, of silanes with silica's OH and of water with Al–CH₃, with zero-point terms added, r²SCAN+rVV10 was off by 0.27 eV on average (31% of their mean size), and too low in 2. On the same structures the error was 0.26 eV (30%) in HSE06-D3(BJ), 0.28 eV (33%) in rev-vdW-DF2, 0.48 eV (56%) in RPBE. Of 5 differences over 0.3 eV between those cases, r²SCAN+rVV10 had the right sign in 3, and was off by 0.45 eV (55%) on average. One reference was measured in supercritical CO₂, and one is our slope through two measured rates. No barrier of a metal precursor, or on a nitride, was checked. As a rough test of energies, one molecule's ligand exchanges in r²SCAN+rVV10 released this share of a whole cycle's measured heat, which includes the film's condensation: 72% for Al₂O₃. These checks, and any counts of repeated searches, are from calculations in our DFT code, another code. On our DFT code's structures for 81 cases, VASP's barriers and energies differed from that code's by a mean 0.016 eV in r²SCAN+rVV10 (1.4% of their mean size), by 0.009 eV or less in HSE06-D3(BJ) and RPBE (under 1%), and by 0.031 eV in rev-vdW-DF2 (3%). In the 38 quickest of 64 cases that were repeated whole, r²SCAN+rVV10's values differed by a median 0.013 eV (1%). But three of those searches ended with another path or site, and had values up to fourfold, or 1.5 eV, apart. RPBE has no dispersion term, so can put a state that dispersion binds, as it does a large adsorbed molecule, far too high. The methods' agreement is therefore also counted without it. A value “on a cluster” is a hybrid's on the slab, corrected to the named method on a cluster that is cut from it, and so isn't independent of that hybrid's."}, {"for": ["Si(111), with one H on each top Si atom"], "about": "Plane-wave PAW DFT on slabs in VASP 6.6.1, with no zero-point terms. A learned potential proposed the structures, r²SCAN+rVV10 converged them, and any other method is a single point on those. This sort of step hasn't been checked against measurements. Where 17 of our saddles' energies from the gas were set against experiments, mostly for small molecules on silicon and metals, r²SCAN+rVV10 was off by 0.38 eV on average (70% of their mean size), and too low in 16. On the same structures the error was 0.30 eV (55%) in rev-vdW-DF2, 0.28 eV (51%) in RPBE. These checks, and any counts of repeated searches, are from calculations in our DFT code, another code. On our DFT code's structures for 81 cases, VASP's barriers and energies differed from that code's by a mean 0.016 eV in r²SCAN+rVV10 (1.4% of their mean size), by 0.009 eV or less in HSE06-D3(BJ) and RPBE (under 1%), and by 0.031 eV in rev-vdW-DF2 (3%). In the 38 quickest of 64 cases that were repeated whole, r²SCAN+rVV10's values differed by a median 0.013 eV (1%). But three of those searches ended with another path or site, and had values up to fourfold, or 1.5 eV, apart. RPBE has no dispersion term, so can put a state that dispersion binds, as it does a large adsorbed molecule, far too high. The methods' agreement is therefore also counted without it. A value “on a cluster” is a hybrid's on the slab, corrected to the named method on a cluster that is cut from it, and so isn't independent of that hybrid's."}], "members": [{"member": "AlN(10-10), with one NH₂ on each top Al and one H on each top N", "note": "Its own record lists a doubt.", "r²SCAN+rVV10": 1.4, "HSE06-D3(BJ)": 1.45, "rev-vdW-DF2": 1.34, "RPBE": 1.47}, {"member": "Si(100)-(2×1), with one NH₂ and one H on each dimer, and every NH₂ on the same side of the row", "r²SCAN+rVV10": 1.28, "CCSD(T) on a cluster": 1.49, "HSE06-D3(BJ)": 1.35, "rev-vdW-DF2": 1.24, "RPBE": 1.16, "ωB97M-V on a cluster": 1.46}, {"member": "Si(111), with one H on each top Si atom", "r²SCAN+rVV10": 1.11, "CCSD(T) on a cluster": 1.4, "HSE06-D3(BJ)": 1.18, "rev-vdW-DF2": 1.09, "RPBE": 1.59, "ωB97M-V on a cluster": 1.46}, {"member": "amorphous InGaZnO₄ with 6.9 OH per nm²", "note": "It lies at whichever site of one amorphous patch its own search chose, so a difference from another member can be that of their sites.", "r²SCAN+rVV10": 0.65, "HSE06-D3(BJ)": 0.73, "rev-vdW-DF2": 0.56, "RPBE": 0.65}, {"member": "amorphous SiO₂ with 4.1 OH per nm²", "note": "It lies at whichever site of one amorphous patch its own search chose, so a difference from another member can be that of their sites.", "r²SCAN+rVV10": 0.36, "CCSD(T) on a cluster": 0.52, "HSE06-D3(BJ)": 0.37, "rev-vdW-DF2": 0.28, "RPBE": 0.6, "ωB97M-V on a cluster": 0.47}, {"member": "hydroxylated monoclinic HfO₂(-111), with 2.3 terminal OH and 2.3 bridging OH per nm²", "note": "Its own record lists a doubt.", "r²SCAN+rVV10": 0.77, "HSE06-D3(BJ)": 0.74, "rev-vdW-DF2": 0.64, "RPBE": 0.64}, {"member": "hydroxylated monoclinic HfO₂(001), with 7.6 bridging OH per nm²", "r²SCAN+rVV10": 0.61, "HSE06-D3(BJ)": 0.66, "rev-vdW-DF2": 0.53, "RPBE": 0.77}, {"member": "hydroxylated α-Al₂O₃(0001), with 5.1 terminal OH and 5.1 bridging OH per nm²", "note": "Its own record lists a doubt.", "r²SCAN+rVV10": 0.74, "HSE06-D3(BJ)": 0.8, "rev-vdW-DF2": 0.66, "RPBE": 1.04}, {"member": "α-cristobalite SiO₂(101) with 4.9 NH₂ per nm²", "r²SCAN+rVV10": 1.35, "CCSD(T) on a cluster": 1.61, "HSE06-D3(BJ)": 1.44, "rev-vdW-DF2": 1.33, "RPBE": 1.41, "ωB97M-V on a cluster": 1.59}], "agreement": {"margin": 0.03, "all methods but RPBE and CCSD(T) on a cluster and ωB97M-V on a cluster": {"on_each_member's_sign": {"agree": 9, "disagree": 0}, "on_each_pair's_order": {"agree": 32, "disagree": 0, "too_close_to_tell": 4}}, "all methods": {"on_each_member's_sign": {"agree": 9, "disagree": 0}, "on_each_pair's_order": {"agree": 28, "disagree": 5, "too_close_to_tell": 3}}, "HSE06-D3(BJ) against r²SCAN+rVV10": {"on_each_member's_sign": {"agree": 9, "disagree": 0}, "on_each_pair's_order": {"agree": 33, "disagree": 0, "too_close_to_tell": 3}, "mean_difference": 0.05, "mean_absolute_difference_as_percent_of_the_mean_size": 6.2, "mean_absolute_difference_in_changes_between_members_as_percent_of_their_mean_size": 9.4}, "rev-vdW-DF2 against r²SCAN+rVV10": {"on_each_member's_sign": {"agree": 9, "disagree": 0}, "on_each_pair's_order": {"agree": 33, "disagree": 0, "too_close_to_tell": 3}, "mean_difference": -0.0667, "mean_absolute_difference_as_percent_of_the_mean_size": 7.3, "mean_absolute_difference_in_changes_between_members_as_percent_of_their_mean_size": 9.4}, "RPBE against r²SCAN+rVV10": {"on_each_member's_sign": {"agree": 9, "disagree": 0}, "on_each_pair's_order": {"agree": 29, "disagree": 5, "too_close_to_tell": 2}, "mean_difference": 0.118, "mean_absolute_difference_as_percent_of_the_mean_size": 18.9, "mean_absolute_difference_in_changes_between_members_as_percent_of_their_mean_size": 53.4}, "CCSD(T) on a cluster against r²SCAN+rVV10": {"on_each_member's_sign": {"agree": 4, "disagree": 0}, "on_each_pair's_order": {"agree": 6, "disagree": 0}, "mean_difference": 0.23, "mean_absolute_difference_as_percent_of_the_mean_size": 22.4, "mean_absolute_difference_in_changes_between_members_as_percent_of_their_mean_size": 14.0}, "ωB97M-V on a cluster against r²SCAN+rVV10": {"on_each_member's_sign": {"agree": 4, "disagree": 0}, "on_each_pair's_order": {"agree": 5, "disagree": 0, "too_close_to_tell": 1}, "mean_difference": 0.22, "mean_absolute_difference_as_percent_of_the_mean_size": 21.5, "mean_absolute_difference_in_changes_between_members_as_percent_of_their_mean_size": 24.8}}}, {"quantity": "the saddle's energy from the gas, in eV", "methods_and_checks": [{"for": ["AlN(10-10), with one NH₂ on each top Al and one H on each top N", "amorphous InGaZnO₄ with 6.9 OH per nm²", "hydroxylated monoclinic HfO₂(-111), with 2.3 terminal OH and 2.3 bridging OH per nm²", "hydroxylated monoclinic HfO₂(001), with 7.6 bridging OH per nm²", "hydroxylated α-Al₂O₃(0001), with 5.1 terminal OH and 5.1 bridging OH per nm²"], "about": "Plane-wave PAW DFT on slabs in VASP 6.6.1, with no zero-point terms. A learned potential proposed the structures, r²SCAN+rVV10 converged them, and any other method is a single point on those. This sort of step missed our check against measurements. Against 4 measured apparent activation energies, of silanes with silica's OH and of water with Al–CH₃, with zero-point terms added, r²SCAN+rVV10 was off by 0.27 eV on average (31% of their mean size), and too low in 2. On the same structures the error was 0.26 eV (30%) in HSE06-D3(BJ), 0.28 eV (33%) in rev-vdW-DF2, 0.48 eV (56%) in RPBE. Of 5 differences over 0.3 eV between those cases, r²SCAN+rVV10 had the right sign in 3, and was off by 0.45 eV (55%) on average. One reference was measured in supercritical CO₂, and one is our slope through two measured rates. No barrier of a metal precursor, or on a nitride, was checked. As a rough test of energies, one molecule's ligand exchanges in r²SCAN+rVV10 released this share of a whole cycle's measured heat, which includes the film's condensation: 72% for Al₂O₃. These checks, and any counts of repeated searches, are from calculations in our DFT code, another code. On our DFT code's structures for 81 cases, VASP's barriers and energies differed from that code's by a mean 0.016 eV in r²SCAN+rVV10 (1.4% of their mean size), by 0.009 eV or less in HSE06-D3(BJ) and RPBE (under 1%), and by 0.031 eV in rev-vdW-DF2 (3%). In the 38 quickest of 64 cases that were repeated whole, r²SCAN+rVV10's values differed by a median 0.013 eV (1%). But three of those searches ended with another path or site, and had values up to fourfold, or 1.5 eV, apart. RPBE has no dispersion term, so can put a state that dispersion binds, as it does a large adsorbed molecule, far too high. The methods' agreement is therefore also counted without it."}, {"for": ["Si(100)-(2×1), with one NH₂ and one H on each dimer, and every NH₂ on the same side of the row", "amorphous SiO₂ with 4.1 OH per nm²", "α-cristobalite SiO₂(101) with 4.9 NH₂ per nm²"], "about": "Plane-wave PAW DFT on slabs in VASP 6.6.1, with no zero-point terms. A learned potential proposed the structures, r²SCAN+rVV10 converged them, and any other method is a single point on those. This sort of step missed our check against measurements. Against 4 measured apparent activation energies, of silanes with silica's OH and of water with Al–CH₃, with zero-point terms added, r²SCAN+rVV10 was off by 0.27 eV on average (31% of their mean size), and too low in 2. On the same structures the error was 0.26 eV (30%) in HSE06-D3(BJ), 0.28 eV (33%) in rev-vdW-DF2, 0.48 eV (56%) in RPBE. Of 5 differences over 0.3 eV between those cases, r²SCAN+rVV10 had the right sign in 3, and was off by 0.45 eV (55%) on average. One reference was measured in supercritical CO₂, and one is our slope through two measured rates. No barrier of a metal precursor, or on a nitride, was checked. As a rough test of energies, one molecule's ligand exchanges in r²SCAN+rVV10 released this share of a whole cycle's measured heat, which includes the film's condensation: 72% for Al₂O₃. These checks, and any counts of repeated searches, are from calculations in our DFT code, another code. On our DFT code's structures for 81 cases, VASP's barriers and energies differed from that code's by a mean 0.016 eV in r²SCAN+rVV10 (1.4% of their mean size), by 0.009 eV or less in HSE06-D3(BJ) and RPBE (under 1%), and by 0.031 eV in rev-vdW-DF2 (3%). In the 38 quickest of 64 cases that were repeated whole, r²SCAN+rVV10's values differed by a median 0.013 eV (1%). But three of those searches ended with another path or site, and had values up to fourfold, or 1.5 eV, apart. RPBE has no dispersion term, so can put a state that dispersion binds, as it does a large adsorbed molecule, far too high. The methods' agreement is therefore also counted without it. A value “on a cluster” is a hybrid's on the slab, corrected to the named method on a cluster that is cut from it, and so isn't independent of that hybrid's."}, {"for": ["Si(111), with one H on each top Si atom"], "about": "Plane-wave PAW DFT on slabs in VASP 6.6.1, with no zero-point terms. A learned potential proposed the structures, r²SCAN+rVV10 converged them, and any other method is a single point on those. This sort of step hasn't been checked against measurements. Where 17 of our saddles' energies from the gas were set against experiments, mostly for small molecules on silicon and metals, r²SCAN+rVV10 was off by 0.38 eV on average (70% of their mean size), and too low in 16. On the same structures the error was 0.30 eV (55%) in rev-vdW-DF2, 0.28 eV (51%) in RPBE. These checks, and any counts of repeated searches, are from calculations in our DFT code, another code. On our DFT code's structures for 81 cases, VASP's barriers and energies differed from that code's by a mean 0.016 eV in r²SCAN+rVV10 (1.4% of their mean size), by 0.009 eV or less in HSE06-D3(BJ) and RPBE (under 1%), and by 0.031 eV in rev-vdW-DF2 (3%). In the 38 quickest of 64 cases that were repeated whole, r²SCAN+rVV10's values differed by a median 0.013 eV (1%). But three of those searches ended with another path or site, and had values up to fourfold, or 1.5 eV, apart. RPBE has no dispersion term, so can put a state that dispersion binds, as it does a large adsorbed molecule, far too high. The methods' agreement is therefore also counted without it. A value “on a cluster” is a hybrid's on the slab, corrected to the named method on a cluster that is cut from it, and so isn't independent of that hybrid's."}], "members": [{"member": "AlN(10-10), with one NH₂ on each top Al and one H on each top N", "note": "Its own record lists a doubt.", "r²SCAN+rVV10": 0.31, "HSE06-D3(BJ)": 0.32, "rev-vdW-DF2": 0.46, "RPBE": 1.47}, {"member": "Si(100)-(2×1), with one NH₂ and one H on each dimer, and every NH₂ on the same side of the row", "r²SCAN+rVV10": 0.25, "CCSD(T) on a cluster": 0.43, "HSE06-D3(BJ)": 0.31, "rev-vdW-DF2": 0.33, "RPBE": 1.16, "ωB97M-V on a cluster": 0.44}, {"member": "Si(111), with one H on each top Si atom", "r²SCAN+rVV10": 0.72, "CCSD(T) on a cluster": 0.93, "HSE06-D3(BJ)": 0.67, "rev-vdW-DF2": 0.69, "RPBE": 1.59, "ωB97M-V on a cluster": 1.01}, {"member": "amorphous InGaZnO₄ with 6.9 OH per nm²", "note": "It lies at whichever site of one amorphous patch its own search chose, so a difference from another member can be that of their sites.", "r²SCAN+rVV10": -0.68, "HSE06-D3(BJ)": -0.58, "rev-vdW-DF2": -0.53, "RPBE": 0.41}, {"member": "amorphous SiO₂ with 4.1 OH per nm²", "note": "It lies at whichever site of one amorphous patch its own search chose, so a difference from another member can be that of their sites.", "r²SCAN+rVV10": -0.45, "CCSD(T) on a cluster": -0.27, "HSE06-D3(BJ)": -0.38, "rev-vdW-DF2": -0.38, "RPBE": 0.6, "ωB97M-V on a cluster": -0.3}, {"member": "hydroxylated monoclinic HfO₂(-111), with 2.3 terminal OH and 2.3 bridging OH per nm²", "note": "Its own record lists a doubt.", "r²SCAN+rVV10": -0.59, "HSE06-D3(BJ)": -0.6, "rev-vdW-DF2": -0.39, "RPBE": 0.64}, {"member": "hydroxylated monoclinic HfO₂(001), with 7.6 bridging OH per nm²", "r²SCAN+rVV10": -0.6, "HSE06-D3(BJ)": -0.58, "rev-vdW-DF2": -0.4, "RPBE": 0.77}, {"member": "hydroxylated α-Al₂O₃(0001), with 5.1 terminal OH and 5.1 bridging OH per nm²", "note": "Its own record lists a doubt.", "r²SCAN+rVV10": -0.25, "HSE06-D3(BJ)": -0.17, "rev-vdW-DF2": -0.09, "RPBE": 1.04}, {"member": "α-cristobalite SiO₂(101) with 4.9 NH₂ per nm²", "r²SCAN+rVV10": 0.23, "CCSD(T) on a cluster": 0.42, "HSE06-D3(BJ)": 0.29, "rev-vdW-DF2": 0.34, "RPBE": 1.17, "ωB97M-V on a cluster": 0.44}], "agreement": {"margin": 0.03, "all methods but RPBE and CCSD(T) on a cluster and ωB97M-V on a cluster": {"on_each_member's_sign": {"agree": 9, "disagree": 0}, "on_each_pair's_order": {"agree": 28, "disagree": 0, "too_close_to_tell": 8}}, "all methods": {"on_each_member's_sign": {"agree": 4, "disagree": 5}, "on_each_pair's_order": {"agree": 28, "disagree": 2, "too_close_to_tell": 6}}, "HSE06-D3(BJ) against r²SCAN+rVV10": {"on_each_member's_sign": {"agree": 9, "disagree": 0}, "on_each_pair's_order": {"agree": 30, "disagree": 0, "too_close_to_tell": 6}, "mean_difference": 0.0378, "mean_absolute_difference_as_percent_of_the_mean_size": 11.3, "mean_absolute_difference_in_changes_between_members_as_percent_of_their_mean_size": 9.6}, "rev-vdW-DF2 against r²SCAN+rVV10": {"on_each_member's_sign": {"agree": 9, "disagree": 0}, "on_each_pair's_order": {"agree": 32, "disagree": 0, "too_close_to_tell": 4}, "mean_difference": 0.121, "mean_absolute_difference_as_percent_of_the_mean_size": 28.2, "mean_absolute_difference_in_changes_between_members_as_percent_of_their_mean_size": 14.1}, "RPBE against r²SCAN+rVV10": {"on_each_member's_sign": {"agree": 4, "disagree": 5}, "on_each_pair's_order": {"agree": 32, "disagree": 2, "too_close_to_tell": 2}, "mean_difference": 1.1, "mean_absolute_difference_as_percent_of_the_mean_size": 242.9, "mean_absolute_difference_in_changes_between_members_as_percent_of_their_mean_size": 35.8}, "CCSD(T) on a cluster against r²SCAN+rVV10": {"on_each_member's_sign": {"agree": 4, "disagree": 0}, "on_each_pair's_order": {"agree": 5, "disagree": 0, "too_close_to_tell": 1}, "mean_difference": 0.19, "mean_absolute_difference_as_percent_of_the_mean_size": 46.1, "mean_absolute_difference_in_changes_between_members_as_percent_of_their_mean_size": 2.8}, "ωB97M-V on a cluster against r²SCAN+rVV10": {"on_each_member's_sign": {"agree": 4, "disagree": 0}, "on_each_pair's_order": {"agree": 5, "disagree": 0, "too_close_to_tell": 1}, "mean_difference": 0.21, "mean_absolute_difference_as_percent_of_the_mean_size": 50.9, "mean_absolute_difference_in_changes_between_members_as_percent_of_their_mean_size": 12.5}}}, {"quantity": "the adsorption energy, in eV", "methods_and_checks": [{"for": ["AlN(10-10), with one NH₂ on each top Al and one H on each top N", "amorphous InGaZnO₄ with 6.9 OH per nm²", "hydroxylated monoclinic HfO₂(-111), with 2.3 terminal OH and 2.3 bridging OH per nm²", "hydroxylated monoclinic HfO₂(001), with 7.6 bridging OH per nm²", "hydroxylated α-Al₂O₃(0001), with 5.1 terminal OH and 5.1 bridging OH per nm²"], "about": "Plane-wave PAW DFT on slabs in VASP 6.6.1, with no zero-point terms. A learned potential proposed the structures, r²SCAN+rVV10 converged them, and any other method is a single point on those. This sort of step missed our check against measurements. Against 4 measured apparent activation energies, of silanes with silica's OH and of water with Al–CH₃, with zero-point terms added, r²SCAN+rVV10 was off by 0.27 eV on average (31% of their mean size), and too low in 2. On the same structures the error was 0.26 eV (30%) in HSE06-D3(BJ), 0.28 eV (33%) in rev-vdW-DF2, 0.48 eV (56%) in RPBE. Of 5 differences over 0.3 eV between those cases, r²SCAN+rVV10 had the right sign in 3, and was off by 0.45 eV (55%) on average. One reference was measured in supercritical CO₂, and one is our slope through two measured rates. No barrier of a metal precursor, or on a nitride, was checked. As a rough test of energies, one molecule's ligand exchanges in r²SCAN+rVV10 released this share of a whole cycle's measured heat, which includes the film's condensation: 72% for Al₂O₃. These checks, and any counts of repeated searches, are from calculations in our DFT code, another code. On our DFT code's structures for 81 cases, VASP's barriers and energies differed from that code's by a mean 0.016 eV in r²SCAN+rVV10 (1.4% of their mean size), by 0.009 eV or less in HSE06-D3(BJ) and RPBE (under 1%), and by 0.031 eV in rev-vdW-DF2 (3%). In the 38 quickest of 64 cases that were repeated whole, r²SCAN+rVV10's values differed by a median 0.013 eV (1%). But three of those searches ended with another path or site, and had values up to fourfold, or 1.5 eV, apart. RPBE has no dispersion term, so can put a state that dispersion binds, as it does a large adsorbed molecule, far too high. The methods' agreement is therefore also counted without it."}, {"for": ["Si(100)-(2×1), with one NH₂ and one H on each dimer, and every NH₂ on the same side of the row", "amorphous SiO₂ with 4.1 OH per nm²", "α-cristobalite SiO₂(101) with 4.9 NH₂ per nm²"], "about": "Plane-wave PAW DFT on slabs in VASP 6.6.1, with no zero-point terms. A learned potential proposed the structures, r²SCAN+rVV10 converged them, and any other method is a single point on those. This sort of step missed our check against measurements. Against 4 measured apparent activation energies, of silanes with silica's OH and of water with Al–CH₃, with zero-point terms added, r²SCAN+rVV10 was off by 0.27 eV on average (31% of their mean size), and too low in 2. On the same structures the error was 0.26 eV (30%) in HSE06-D3(BJ), 0.28 eV (33%) in rev-vdW-DF2, 0.48 eV (56%) in RPBE. Of 5 differences over 0.3 eV between those cases, r²SCAN+rVV10 had the right sign in 3, and was off by 0.45 eV (55%) on average. One reference was measured in supercritical CO₂, and one is our slope through two measured rates. No barrier of a metal precursor, or on a nitride, was checked. As a rough test of energies, one molecule's ligand exchanges in r²SCAN+rVV10 released this share of a whole cycle's measured heat, which includes the film's condensation: 72% for Al₂O₃. These checks, and any counts of repeated searches, are from calculations in our DFT code, another code. On our DFT code's structures for 81 cases, VASP's barriers and energies differed from that code's by a mean 0.016 eV in r²SCAN+rVV10 (1.4% of their mean size), by 0.009 eV or less in HSE06-D3(BJ) and RPBE (under 1%), and by 0.031 eV in rev-vdW-DF2 (3%). In the 38 quickest of 64 cases that were repeated whole, r²SCAN+rVV10's values differed by a median 0.013 eV (1%). But three of those searches ended with another path or site, and had values up to fourfold, or 1.5 eV, apart. RPBE has no dispersion term, so can put a state that dispersion binds, as it does a large adsorbed molecule, far too high. The methods' agreement is therefore also counted without it. A value “on a cluster” is a hybrid's on the slab, corrected to the named method on a cluster that is cut from it, and so isn't independent of that hybrid's."}, {"for": ["Si(111), with one H on each top Si atom"], "about": "Plane-wave PAW DFT on slabs in VASP 6.6.1, with no zero-point terms. A learned potential proposed the structures, r²SCAN+rVV10 converged them, and any other method is a single point on those. This sort of step hasn't been checked against measurements. Where 17 of our saddles' energies from the gas were set against experiments, mostly for small molecules on silicon and metals, r²SCAN+rVV10 was off by 0.38 eV on average (70% of their mean size), and too low in 16. On the same structures the error was 0.30 eV (55%) in rev-vdW-DF2, 0.28 eV (51%) in RPBE. These checks, and any counts of repeated searches, are from calculations in our DFT code, another code. On our DFT code's structures for 81 cases, VASP's barriers and energies differed from that code's by a mean 0.016 eV in r²SCAN+rVV10 (1.4% of their mean size), by 0.009 eV or less in HSE06-D3(BJ) and RPBE (under 1%), and by 0.031 eV in rev-vdW-DF2 (3%). In the 38 quickest of 64 cases that were repeated whole, r²SCAN+rVV10's values differed by a median 0.013 eV (1%). But three of those searches ended with another path or site, and had values up to fourfold, or 1.5 eV, apart. RPBE has no dispersion term, so can put a state that dispersion binds, as it does a large adsorbed molecule, far too high. The methods' agreement is therefore also counted without it. A value “on a cluster” is a hybrid's on the slab, corrected to the named method on a cluster that is cut from it, and so isn't independent of that hybrid's."}], "members": [{"member": "AlN(10-10), with one NH₂ on each top Al and one H on each top N", "note": "Its own record lists a doubt.", "r²SCAN+rVV10": -1.1, "HSE06-D3(BJ)": -1.13, "rev-vdW-DF2": -0.88, "RPBE": 0.23}, {"member": "Si(100)-(2×1), with one NH₂ and one H on each dimer, and every NH₂ on the same side of the row", "r²SCAN+rVV10": -1.03, "CCSD(T) on a cluster": -1.06, "HSE06-D3(BJ)": -1.04, "rev-vdW-DF2": -0.91, "RPBE": 0.06, "ωB97M-V on a cluster": -1.02}, {"member": "Si(111), with one H on each top Si atom", "r²SCAN+rVV10": -0.39, "CCSD(T) on a cluster": -0.46, "HSE06-D3(BJ)": -0.51, "rev-vdW-DF2": -0.41, "RPBE": 0.19, "ωB97M-V on a cluster": -0.45}, {"member": "amorphous InGaZnO₄ with 6.9 OH per nm²", "note": "It lies at whichever site of one amorphous patch its own search chose, so a difference from another member can be that of their sites.", "r²SCAN+rVV10": -1.33, "HSE06-D3(BJ)": -1.31, "rev-vdW-DF2": -1.09, "RPBE": -0.23}, {"member": "amorphous SiO₂ with 4.1 OH per nm²", "note": "It lies at whichever site of one amorphous patch its own search chose, so a difference from another member can be that of their sites.", "r²SCAN+rVV10": -0.81, "CCSD(T) on a cluster": -0.79, "HSE06-D3(BJ)": -0.75, "rev-vdW-DF2": -0.65, "RPBE": 0.06, "ωB97M-V on a cluster": -0.78}, {"member": "hydroxylated monoclinic HfO₂(-111), with 2.3 terminal OH and 2.3 bridging OH per nm²", "note": "Its own record lists a doubt. In its adsorbed state a bond of the surface's own has already changed.", "r²SCAN+rVV10": -1.36, "HSE06-D3(BJ)": -1.35, "rev-vdW-DF2": -1.03, "RPBE": 0.37}, {"member": "hydroxylated monoclinic HfO₂(001), with 7.6 bridging OH per nm²", "r²SCAN+rVV10": -1.21, "HSE06-D3(BJ)": -1.25, "rev-vdW-DF2": -0.93, "RPBE": 0.25}, {"member": "hydroxylated α-Al₂O₃(0001), with 5.1 terminal OH and 5.1 bridging OH per nm²", "note": "Its own record lists a doubt.", "r²SCAN+rVV10": -0.99, "HSE06-D3(BJ)": -0.96, "rev-vdW-DF2": -0.75, "RPBE": 0.2}, {"member": "α-cristobalite SiO₂(101) with 4.9 NH₂ per nm²", "r²SCAN+rVV10": -1.12, "CCSD(T) on a cluster": -1.2, "HSE06-D3(BJ)": -1.15, "rev-vdW-DF2": -0.99, "RPBE": -0.23, "ωB97M-V on a cluster": -1.15}], "agreement": {"margin": 0.03, "all methods but RPBE and CCSD(T) on a cluster and ωB97M-V on a cluster": {"on_each_member's_sign": {"agree": 9, "disagree": 0}, "on_each_pair's_order": {"agree": 31, "disagree": 2, "too_close_to_tell": 3}}, "all methods": {"on_each_member's_sign": {"agree": 2, "disagree": 7}, "on_each_pair's_order": {"agree": 13, "disagree": 17, "too_close_to_tell": 6}}, "HSE06-D3(BJ) against r²SCAN+rVV10": {"on_each_member's_sign": {"agree": 9, "disagree": 0}, "on_each_pair's_order": {"agree": 34, "disagree": 0, "too_close_to_tell": 2}, "mean_difference": -0.0122, "mean_absolute_difference_as_percent_of_the_mean_size": 3.7, "mean_absolute_difference_in_changes_between_members_as_percent_of_their_mean_size": 17.9}, "rev-vdW-DF2 against r²SCAN+rVV10": {"on_each_member's_sign": {"agree": 9, "disagree": 0}, "on_each_pair's_order": {"agree": 31, "disagree": 1, "too_close_to_tell": 4}, "mean_difference": 0.189, "mean_absolute_difference_as_percent_of_the_mean_size": 18.6, "mean_absolute_difference_in_changes_between_members_as_percent_of_their_mean_size": 36.5}, "RPBE against r²SCAN+rVV10": {"on_each_member's_sign": {"agree": 2, "disagree": 7}, "on_each_pair's_order": {"agree": 13, "disagree": 16, "too_close_to_tell": 7}, "mean_difference": 1.14, "mean_absolute_difference_as_percent_of_the_mean_size": 109.6, "mean_absolute_difference_in_changes_between_members_as_percent_of_their_mean_size": 123.1}, "CCSD(T) on a cluster against r²SCAN+rVV10": {"on_each_member's_sign": {"agree": 4, "disagree": 0}, "on_each_pair's_order": {"agree": 6, "disagree": 0}, "mean_difference": -0.04, "mean_absolute_difference_as_percent_of_the_mean_size": 6.0, "mean_absolute_difference_in_changes_between_members_as_percent_of_their_mean_size": 14.1}, "ωB97M-V on a cluster against r²SCAN+rVV10": {"on_each_member's_sign": {"agree": 4, "disagree": 0}, "on_each_pair's_order": {"agree": 6, "disagree": 0}, "mean_difference": -0.0125, "mean_absolute_difference_as_percent_of_the_mean_size": 3.9, "mean_absolute_difference_in_changes_between_members_as_percent_of_their_mean_size": 12.9}}}, {"quantity": "the reaction energy, in eV", "methods_and_checks": [{"for": ["AlN(10-10), with one NH₂ on each top Al and one H on each top N", "amorphous InGaZnO₄ with 6.9 OH per nm²", "hydroxylated monoclinic HfO₂(-111), with 2.3 terminal OH and 2.3 bridging OH per nm²", "hydroxylated monoclinic HfO₂(001), with 7.6 bridging OH per nm²", "hydroxylated α-Al₂O₃(0001), with 5.1 terminal OH and 5.1 bridging OH per nm²"], "about": "Plane-wave PAW DFT on slabs in VASP 6.6.1, with no zero-point terms. A learned potential proposed the structures, r²SCAN+rVV10 converged them, and any other method is a single point on those. This sort of step missed our check against measurements. Against 4 measured apparent activation energies, of silanes with silica's OH and of water with Al–CH₃, with zero-point terms added, r²SCAN+rVV10 was off by 0.27 eV on average (31% of their mean size), and too low in 2. On the same structures the error was 0.26 eV (30%) in HSE06-D3(BJ), 0.28 eV (33%) in rev-vdW-DF2, 0.48 eV (56%) in RPBE. Of 5 differences over 0.3 eV between those cases, r²SCAN+rVV10 had the right sign in 3, and was off by 0.45 eV (55%) on average. One reference was measured in supercritical CO₂, and one is our slope through two measured rates. No barrier of a metal precursor, or on a nitride, was checked. As a rough test of energies, one molecule's ligand exchanges in r²SCAN+rVV10 released this share of a whole cycle's measured heat, which includes the film's condensation: 72% for Al₂O₃. These checks, and any counts of repeated searches, are from calculations in our DFT code, another code. On our DFT code's structures for 81 cases, VASP's barriers and energies differed from that code's by a mean 0.016 eV in r²SCAN+rVV10 (1.4% of their mean size), by 0.009 eV or less in HSE06-D3(BJ) and RPBE (under 1%), and by 0.031 eV in rev-vdW-DF2 (3%). In the 38 quickest of 64 cases that were repeated whole, r²SCAN+rVV10's values differed by a median 0.013 eV (1%). But three of those searches ended with another path or site, and had values up to fourfold, or 1.5 eV, apart. RPBE has no dispersion term, so can put a state that dispersion binds, as it does a large adsorbed molecule, far too high. The methods' agreement is therefore also counted without it."}, {"for": ["Si(100)-(2×1), with one NH₂ and one H on each dimer, and every NH₂ on the same side of the row", "amorphous SiO₂ with 4.1 OH per nm²", "α-cristobalite SiO₂(101) with 4.9 NH₂ per nm²"], "about": "Plane-wave PAW DFT on slabs in VASP 6.6.1, with no zero-point terms. A learned potential proposed the structures, r²SCAN+rVV10 converged them, and any other method is a single point on those. This sort of step missed our check against measurements. Against 4 measured apparent activation energies, of silanes with silica's OH and of water with Al–CH₃, with zero-point terms added, r²SCAN+rVV10 was off by 0.27 eV on average (31% of their mean size), and too low in 2. On the same structures the error was 0.26 eV (30%) in HSE06-D3(BJ), 0.28 eV (33%) in rev-vdW-DF2, 0.48 eV (56%) in RPBE. Of 5 differences over 0.3 eV between those cases, r²SCAN+rVV10 had the right sign in 3, and was off by 0.45 eV (55%) on average. One reference was measured in supercritical CO₂, and one is our slope through two measured rates. No barrier of a metal precursor, or on a nitride, was checked. As a rough test of energies, one molecule's ligand exchanges in r²SCAN+rVV10 released this share of a whole cycle's measured heat, which includes the film's condensation: 72% for Al₂O₃. These checks, and any counts of repeated searches, are from calculations in our DFT code, another code. On our DFT code's structures for 81 cases, VASP's barriers and energies differed from that code's by a mean 0.016 eV in r²SCAN+rVV10 (1.4% of their mean size), by 0.009 eV or less in HSE06-D3(BJ) and RPBE (under 1%), and by 0.031 eV in rev-vdW-DF2 (3%). In the 38 quickest of 64 cases that were repeated whole, r²SCAN+rVV10's values differed by a median 0.013 eV (1%). But three of those searches ended with another path or site, and had values up to fourfold, or 1.5 eV, apart. RPBE has no dispersion term, so can put a state that dispersion binds, as it does a large adsorbed molecule, far too high. The methods' agreement is therefore also counted without it. A value “on a cluster” is a hybrid's on the slab, corrected to the named method on a cluster that is cut from it, and so isn't independent of that hybrid's."}, {"for": ["Si(111), with one H on each top Si atom"], "about": "Plane-wave PAW DFT on slabs in VASP 6.6.1, with no zero-point terms. A learned potential proposed the structures, r²SCAN+rVV10 converged them, and any other method is a single point on those. This sort of step hasn't been checked against measurements. Where 17 of our saddles' energies from the gas were set against experiments, mostly for small molecules on silicon and metals, r²SCAN+rVV10 was off by 0.38 eV on average (70% of their mean size), and too low in 16. On the same structures the error was 0.30 eV (55%) in rev-vdW-DF2, 0.28 eV (51%) in RPBE. These checks, and any counts of repeated searches, are from calculations in our DFT code, another code. On our DFT code's structures for 81 cases, VASP's barriers and energies differed from that code's by a mean 0.016 eV in r²SCAN+rVV10 (1.4% of their mean size), by 0.009 eV or less in HSE06-D3(BJ) and RPBE (under 1%), and by 0.031 eV in rev-vdW-DF2 (3%). In the 38 quickest of 64 cases that were repeated whole, r²SCAN+rVV10's values differed by a median 0.013 eV (1%). But three of those searches ended with another path or site, and had values up to fourfold, or 1.5 eV, apart. RPBE has no dispersion term, so can put a state that dispersion binds, as it does a large adsorbed molecule, far too high. The methods' agreement is therefore also counted without it. A value “on a cluster” is a hybrid's on the slab, corrected to the named method on a cluster that is cut from it, and so isn't independent of that hybrid's."}], "members": [{"member": "AlN(10-10), with one NH₂ on each top Al and one H on each top N", "note": "Its own record lists a doubt.", "r²SCAN+rVV10": -1.86, "HSE06-D3(BJ)": -1.91, "rev-vdW-DF2": -1.63, "RPBE": -0.58}, {"member": "Si(100)-(2×1), with one NH₂ and one H on each dimer, and every NH₂ on the same side of the row", "r²SCAN+rVV10": -1.47, "CCSD(T) on a cluster": -1.55, "HSE06-D3(BJ)": -1.45, "rev-vdW-DF2": -1.37, "RPBE": -0.82, "ωB97M-V on a cluster": -1.46}, {"member": "Si(111), with one H on each top Si atom", "r²SCAN+rVV10": -0.93, "CCSD(T) on a cluster": -0.96, "HSE06-D3(BJ)": -1.07, "rev-vdW-DF2": -0.94, "RPBE": -0.57, "ωB97M-V on a cluster": -0.92}, {"member": "amorphous InGaZnO₄ with 6.9 OH per nm²", "note": "It lies at whichever site of one amorphous patch its own search chose, so a difference from another member can be that of their sites.", "r²SCAN+rVV10": -2.08, "HSE06-D3(BJ)": -2.02, "rev-vdW-DF2": -1.92, "RPBE": -1.4}, {"member": "amorphous SiO₂ with 4.1 OH per nm²", "note": "In RPBE another of its products lies lower. It lies at whichever site of one amorphous patch its own search chose, so a difference from another member can be that of their sites.", "r²SCAN+rVV10": -1.82, "HSE06-D3(BJ)": -1.76, "rev-vdW-DF2": -1.69, "RPBE": -1.1}, {"member": "hydroxylated monoclinic HfO₂(-111), with 2.3 terminal OH and 2.3 bridging OH per nm²", "note": "Its own record lists a doubt.", "r²SCAN+rVV10": -2.24, "HSE06-D3(BJ)": -2.24, "rev-vdW-DF2": -1.99, "RPBE": -1.34}, {"member": "hydroxylated monoclinic HfO₂(001), with 7.6 bridging OH per nm²", "r²SCAN+rVV10": -2.12, "HSE06-D3(BJ)": -2.14, "rev-vdW-DF2": -1.92, "RPBE": -1.18}, {"member": "hydroxylated α-Al₂O₃(0001), with 5.1 terminal OH and 5.1 bridging OH per nm²", "note": "Its own record lists a doubt.", "r²SCAN+rVV10": -2.24, "HSE06-D3(BJ)": -2.2, "rev-vdW-DF2": -2.07, "RPBE": -1.44}, {"member": "α-cristobalite SiO₂(101) with 4.9 NH₂ per nm²", "r²SCAN+rVV10": -1.42, "HSE06-D3(BJ)": -1.36, "rev-vdW-DF2": -1.27, "RPBE": -0.64}], "agreement": {"margin": 0.03, "all methods but RPBE and CCSD(T) on a cluster and ωB97M-V on a cluster": {"on_each_member's_sign": {"agree": 9, "disagree": 0}, "on_each_pair's_order": {"agree": 33, "disagree": 2, "too_close_to_tell": 1}}, "all methods": {"on_each_member's_sign": {"agree": 9, "disagree": 0}, "on_each_pair's_order": {"agree": 29, "disagree": 6, "too_close_to_tell": 1}}, "HSE06-D3(BJ) against r²SCAN+rVV10": {"on_each_member's_sign": {"agree": 9, "disagree": 0}, "on_each_pair's_order": {"agree": 35, "disagree": 0, "too_close_to_tell": 1}, "mean_difference": 0.00333, "mean_absolute_difference_as_percent_of_the_mean_size": 2.8, "mean_absolute_difference_in_changes_between_members_as_percent_of_their_mean_size": 14.4}, "rev-vdW-DF2 against r²SCAN+rVV10": {"on_each_member's_sign": {"agree": 9, "disagree": 0}, "on_each_pair's_order": {"agree": 33, "disagree": 1, "too_close_to_tell": 2}, "mean_difference": 0.153, "mean_absolute_difference_as_percent_of_the_mean_size": 8.7, "mean_absolute_difference_in_changes_between_members_as_percent_of_their_mean_size": 17.2}, "RPBE against r²SCAN+rVV10": {"on_each_member's_sign": {"agree": 9, "disagree": 0}, "on_each_pair's_order": {"agree": 29, "disagree": 5, "too_close_to_tell": 2}, "mean_difference": 0.79, "mean_absolute_difference_as_percent_of_the_mean_size": 43.9, "mean_absolute_difference_in_changes_between_members_as_percent_of_their_mean_size": 54.8}, "CCSD(T) on a cluster against r²SCAN+rVV10": {"on_each_member's_sign": {"agree": 2, "disagree": 0}, "on_each_pair's_order": {"agree": 1, "disagree": 0}, "mean_difference": -0.055, "mean_absolute_difference_as_percent_of_the_mean_size": 4.6, "mean_absolute_difference_in_changes_between_members_as_percent_of_their_mean_size": 9.3}, "ωB97M-V on a cluster against r²SCAN+rVV10": {"on_each_member's_sign": {"agree": 2, "disagree": 0}, "on_each_pair's_order": {"agree": 1, "disagree": 0}, "mean_difference": 0.01, "mean_absolute_difference_as_percent_of_the_mean_size": 0.8, "mean_absolute_difference_in_changes_between_members_as_percent_of_their_mean_size": 0.0}}}]}